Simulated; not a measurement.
{"formula": "Ag2Zn7Al2", "space_group": "C2/m", "property": "relaxed structure and formation energy", "method": {"name": "r²SCAN", "program": "dft", "known_error": "On alloys and other crystals with few anions or none in our tests, it missed measured formation enthalpies by 0.05 eV per atom and volumes by 1.5% on average. Its competing phases and elements may have used any of our builds. Put on one zero, their energies agreed within 0.13 meV per atom in nine of ten, but about one magnetic run in fifty ended in another state."}, "notes": ["The hull is built from a list of measured and predicted phases of these elements, in the same method. Most of those were relaxed by a learned potential and then loosely by DFT, which in a few left the potential's cell as it was.", "In our tests the cohesive energies of 22 transition metals missed by 0.4 eV per atom on average, and a compound carries its elements' errors in proportion.", "The states at the Fermi level are averaged over about 0.1 eV.", "A label such as Zn1 counts that element's sites, in the structure's order.", "The formation energy is relative to fcc Ag, hcp Zn and fcc Al.", "Our list of phases has no other structure of this formula, so none was compared."], "structure": {"cell": {"a": 6.542, "b": 8.333, "c": 6.555, "beta": 104.27}, "sites": [["Ag", "4i", 0.3945, 0, 0.1899], ["Zn", "2a", 0, 0, 0], ["Zn", "4i", 0.2024, 0, 0.5385], ["Zn", "8j", 0.1758, 0.2751, 0.1598], ["Al", "4h", 0, 0.274, 0.5]], "relaxed_in": "r²SCAN", "before_relaxation": {"source": "a calculated one from the Alexandria database", "space_group": "C2/m", "cell": {"a": 6.757, "b": 8.332, "c": 6.544, "beta": 100.27}, "sites": [["Ag", "4i", 0.3839, 0, 0.1771], ["Zn", "2a", 0, 0, 0], ["Zn", "4i", 0.1934, 0, 0.5152], ["Zn", "8j", 0.1964, 0.2921, 0.171], ["Al", "4h", 0, 0.2815, 0.5]]}}, "values": {"formation_energy_eV_per_atom": 0.037, "energy_above_hull_meV_per_atom": 68, "cohesive_energy_eV_per_atom": 2.07, "band_gap_eV": 0.0, "states_at_fermi_level_per_eV_per_atom": 0.23, "unenhanced_sommerfeld_coefficient_mJ_per_K2_per_mol_of_atoms": 0.53, "density_g_per_cm3": 6.97, "volume_Å3_per_atom": 15.74, "magnetic_order": "none", "dimensions_of_bonding": 3, "is_polar": false, "nearest_neighbours_Å": {"Zn–Zn": 2.55, "Ag–Zn": 2.57, "Zn–Al": 2.62}, "neighbours": {"Ag": "9 Zn at 2.57 to 2.91 Å, 2 Al at 2.73 Å and 1 Ag at 3.13 Å", "Zn1": "2 Ag at 2.57 Å and 8 Zn (4 at 2.66 and 4 at 3.19 Å)", "Zn2": "3 Zn (1 at 2.57 and 2 at 2.70 Å), 4 Al (2 at 2.62 and 2 at 2.76 Å) and 2 Ag at 2.79 and 2.87 Å", "Zn3": "5 Zn (4 at 2.55 to 2.70 and 1 at 3.19 Å), 3 Ag (1 at 2.67, 1 at 2.68 and 1 at 2.91 Å) and 2 Al at 2.70 and 2.75 Å", "Al": "8 Zn at 2.62 to 2.76 Å and 2 Ag at 2.73 Å"}, "shortest_distances_of_other_pairs_Å": {"Al–Al": 3.3}, "lowest_mixture_of_other_formulas": [{"formula": "AgZn5", "space_group": "P-62m", "share_of_atoms": 0.545, "formation_energy_eV_per_atom": -0.032, "structure_is_from": "OQMD"}, {"formula": "AgZn2", "space_group": "Fd-3m", "share_of_atoms": 0.273, "formation_energy_eV_per_atom": -0.048, "structure_is_by_analogy": true}, {"formula": "Al", "share_of_atoms": 0.182}], "energy_above_that_mixture_meV_per_atom": 68}, "notes_on_the_results": {"notes": ["DFT reaches this structure both by itself and after a learned potential has taken the relaxation's first steps. No distortion of lower symmetry was looked for, except any that an order of spins or orbitals brings, so the crystal may be unstable against one.", "No lower state came from starting with parallel spins.", "Its electrons could fill whole bands, but these overlap the next by at least 1.89 eV."]}, "run_times": {"relaxation_and_ground_state": ["The learned potential PET-MAD, first guess at the structure, which DFT may not use (11 atoms): 8 s on 4 vCPUs (AMD EPYC).", "r²SCAN single point, 3 runs (11 atoms): from 14 s to 15 s (both of those: 60 k-points, spin-polarised) on 4 vCPUs (AMD EPYC), summing to 43 s.", "r²SCAN single point, 3 runs (11 atoms): from 7 s (216 k-points, spin-polarised, light settings) to 12 s (480 k-points) on 16 vCPUs (AMD EPYC), summing to 28 s.", "r²SCAN relaxation, 4 runs (11 atoms): from 6 s (100 k-points, 2 steps) to 23 s (480 k-points, 6 steps) on 16 vCPUs (AMD EPYC), summing to 58 s.", "r²SCAN single point with band energies (11 atoms, 256 k-points, bands at 399 k-points): 16 s on 16 vCPUs (AMD EPYC).", "Together these used 31 vCPU-minutes."]}}